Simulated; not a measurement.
{"formula": "Na2BaPbO4", "space_group": "I-42m", "property": "electronic permittivity and Born charges", "method": {"name": "HSE06 perturbation theory, with the ions held, on the structure from r²SCAN", "program": "dft", "known_error": "In our tests of HSE06 on 19 crystals without moments, the electronic permittivity was typically 2% from the measured one, and at worst 35% too low."}, "notes": ["The indices and the reflectance, at normal incidence, hold well below the gap and above the vibrations, and the polarisability is by Clausius and Mossotti's relation. A single permittivity is a mean over directions, and the single index and the reflectance follow from the mean electronic permittivity. The principal indices are listed lowest first, and the birefringence is their spread.", "Tensors have x along a and y in the plane of a and b, and a Born tensor is that of the atom at its site's listed position, with a row for each direction of the field.", "The structure's stability wasn't tested in HSE06.", "The values leave out spin–orbit coupling.", "The remaining notes are on the crystal's structure and ground state.", "The gap in r²SCAN is typically 20 to 30% too narrow, by our tests."], "values": {"electronic_permittivity": 3.49, "refractive_index": 1.87, "principal_refractive_indices": [1.862, 1.87, 1.87], "birefringence": 0.008, "reflectance_below_the_gap": 0.091, "electronic_polarisability_Å3_per_formula_unit": 14.3, "electronic_permittivity_tensor": [[3.5, 0, 0], [0, 3.5, 0], [0, 0, 3.47]], "born_charges_e": [{"site": "Na", "mean": 1.02, "tensor": [[1.05, 0.18, 0], [-0.18, 1.05, 0], [0, 0, 0.97]]}, {"site": "Ba", "mean": 2.69, "tensor": [[2.76, 0, 0], [0, 2.76, 0], [0, 0, 2.55]]}, {"site": "Pb", "mean": 3.31, "tensor": [[3.29, 0, 0], [0, 3.29, 0], [0, 0, 3.36]]}, {"site": "O", "mean": -2.01, "tensor": [[-2.04, -0.59, 0.02], [-0.59, -2.04, 0.02], [0.17, 0.17, -1.96]]}]}, "structure": {"cell": {"a": 5.997, "c": 7.369}, "sites": [["Na", "4d", 0, 0.5, 0.25], ["Ba", "2a", 0, 0, 0], ["Pb", "2b", 0, 0, 0.5], ["O", "8i", 0.2065, 0.2065, 0.3473]], "relaxed_in": "r²SCAN", "starting_structure": "a calculated one from the Alexandria database"}, "ground_state": {"method": "r²SCAN", "program": "dft", "energy_above_hull_meV_per_atom": 48, "magnetic_order": "none"}, "run_times": {"this_property": ["HSE06 single point (8 atoms, 45 k-points): 11 s on 16 vCPUs (AMD EPYC).", "HSE06 DFPT permittivity and Born charges with their ground state, 2 runs (8 atoms): 5.4 min (45 k-points) and 16 min (5×5×5 k-mesh, 6×6×6 k-mesh for the field's response in a reduced basis, 3×3×3 k-mesh for the exact exchange in that response) on 16 vCPUs.", "Together these used 5.9 vCPU-hours."]}}